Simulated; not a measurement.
{"formula": "K3VO3S", "space_group": "P2_1/m", "property": "refractive index and optical absorption", "method": {"name": "r²SCAN by independent particles, moved to HSE06's gap, without excitons, local fields, phonons or spin–orbit coupling", "program": "dft", "known_error": "In our tests on 54 crystals with direct gaps over 1.2 eV, it missed the refractive index measured below the gap by 3% on average, while Abbe numbers were about a quarter too high, and absorption near the edge was often only half the measured."}, "notes": ["The onsets share the error of HSE06's gap. In our tests on 35 oxides of early transition metals to which it gave over 4 eV, HSE06's gap was always wider than the measured one, mostly an edge of absorption, by 1.0 eV on average.", "The remaining notes are on the crystal's structure and ground state.", "In a chromate or an alkali metal's vanadate, the gap in r²SCAN can be too wide, as four were by 15 to 23% in our tests."], "values": {"refractive_index_at_long_wavelengths": 1.81, "electronic_permittivity": 3.28, "refractive_index_at_589_nm": 1.86, "refractive_index_at_589_nm_by_polarisation": {"along b": 1.82, "at 47° from c": 1.83, "at 33° from a": 1.94}, "birefringence_at_long_wavelengths": 0.085, "birefringence_at_589_nm": 0.119, "abbe_number": 21, "onset_of_direct_absorption_at_1_per_μm_eV": 4.4, "onset_above_band_gap_eV": 0.06, "onset_of_direct_absorption_at_10_per_μm_eV": 4.45, "direct_absorption_at_589_nm_per_μm": 0, "efficiency_of_an_ideal_solar_cell_0.5_μm_thick_by_direct_absorption_percent": 0.0}, "structure": {"cell": {"a": 6.595, "b": 5.872, "c": 8.77, "beta": 103.12}, "sites": [["K", "2e", 0.1865, 0.25, 0.0313], ["K", "2e", 0.2551, 0.25, 0.4996], ["K", "2e", 0.7194, 0.25, 0.223], ["V", "2e", 0.8019, 0.25, 0.709], ["O", "2e", 0.6891, 0.25, 0.5157], ["O", "4f", 0.0485, 0.5161, 0.2425], ["S", "2e", 0.5556, 0.25, 0.8475]], "relaxed_in": "r²SCAN", "starting_structure": "a calculated one from the Materials Project"}, "ground_state": {"method": "r²SCAN", "program": "dft", "energy_above_hull_meV_per_atom": 0, "magnetic_order": "none"}, "notes_on_the_results": {"notes": ["Every transition is moved up by 0.93 eV, which makes the least direct gap 4.38 eV, as in HSE06. The band gap in HSE06 is 4.34 eV, and without phonons nothing is absorbed between the two.", "The transition across r²SCAN's least direct gap, at Γ, is forbidden or nearly so: its Kane energy 2|p|²/m is under 0.01 eV. The first transition at that point whose mean Kane energy is 1 eV or more lies 0.14 eV higher. But absorption is strong just above that gap, so the transition across the least direct gap doesn't describe the edge.", "Some polarisation reaches 1 per μm at 4.39 eV, and at 4.49 eV all of them do, a spread of 0.11 eV. The first polarisation lies at 25° from a and the last at 39° from c, 88° apart.", "Up to 11 eV, the mean ε₂, smoothed, has 6 peaks, of which the lowest in energy and the most prominent are 3.3 at 4.6 eV, 5.9 at 6.7 eV, 3.6 at 8.1 eV and 4.0 at 9.0 eV."]}, "run_times": {"this_property": ["HSE06 single point with band energies (16 atoms, 18 k-points, bands at 7 k-points): 25 s on 16 vCPUs (AMD EPYC).", "r²SCAN single point with independent-particle optics, 2 runs (16 atoms, 60 k-points): 23 s (1 k-point for the optics, 40 empty bands) and 7.0 min (74 empty bands) on 4 vCPUs (AMD EPYC).", "Together these used 36 vCPU-minutes."]}}